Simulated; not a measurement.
{"series": "Core levels after adsorption of O3 on TiN(111)", "what_changes": "how the surface is ended", "about": "These values are gathered from the members' own records, and the series may have further members that aren't given here. A pair of members is compared in the methods that have both. The methods disagree on it if two put it in opposite orders, each by more than any stated margin, and it's otherwise too close to tell if one is within that margin. Signs are counted likewise. A percentage is null where the mean size is within the margin. Agreement between methods doesn't show that they're right.", "quantities": [{"quantity": "O 1s binding energy from the Fermi level, in eV", "methods_and_checks": ["Plane-wave PAW DFT in VASP 6.6.1, as the difference of total energies with and without a core hole, corrected on a surface for the hole's periodic images. Each functional takes the same structure, which r²SCAN+rVV10 in our DFT code relaxed, mostly from a learned potential's proposal. Each element's binding energies are tied to one measured line, so the functionals' agreement on their size shows little, and it's their changes between members that test them. The runs have a frozen core, and on our test molecules r²SCAN's 2p shifts of Al, Si, P and S were on average 6 to 7% larger than all-electron PySCF's, by up to 0.6 eV, and some metals' were off by as large a share or more. A small shift whose initial- and final-state parts nearly cancel can be off by a larger one. A member with unlike atoms of an element gives the sort that its note names. Unless the quantity names an element, that atom can be of another element from one member to the next, as the one that binds comes first. Outside metals each face has its own zero, its vacuum level, so a change of binding energy between faces includes that of their potentials, and spectra wouldn't show it as it stands. Members can differ in their site and coverage, and their own records have the known errors."], "members": [{"member": "TiN(111), with a full layer of NH in the places of the next N", "note": "1s of O in O3, bonded to O, and to Ti of the surface; its sort is unchecked against measurements", "r²SCAN": 531.24, "RPBE": 531.11, "PBEsol": 531.25}, {"member": "TiN(111), with a full layer of O in the places of the next N, and H on one O in three", "note": "1s of O in O3, bonded to O, and to Ti of the surface; its sort is unchecked against measurements", "r²SCAN": 531.36, "RPBE": 531.23, "PBEsol": 531.37}], "agreement": {"margin": 0.1, "all methods": {"on_each_member's_sign": {"agree": 2, "disagree": 0}, "on_each_pair's_order": {"agree": 1, "disagree": 0}}, "RPBE against r²SCAN": {"on_each_member's_sign": {"agree": 2, "disagree": 0}, "on_each_pair's_order": {"agree": 1, "disagree": 0}, "mean_difference": -0.13, "mean_absolute_difference_as_percent_of_the_mean_size": 0.0, "mean_absolute_difference_in_changes_between_members_as_percent_of_their_mean_size": 0.0}, "PBEsol against r²SCAN": {"on_each_member's_sign": {"agree": 2, "disagree": 0}, "on_each_pair's_order": {"agree": 1, "disagree": 0}, "mean_difference": 0.01, "mean_absolute_difference_as_percent_of_the_mean_size": 0.0, "mean_absolute_difference_in_changes_between_members_as_percent_of_their_mean_size": 0.0}}}, {"quantity": "shift from free O3's O bonded to O, in eV", "methods_and_checks": ["Plane-wave PAW DFT in VASP 6.6.1, as the difference of total energies with and without a core hole, corrected on a surface for the hole's periodic images. Each functional takes the same structure, which r²SCAN+rVV10 in our DFT code relaxed, mostly from a learned potential's proposal. Each element's binding energies are tied to one measured line, so the functionals' agreement on their size shows little, and it's their changes between members that test them. The runs have a frozen core, and on our test molecules r²SCAN's 2p shifts of Al, Si, P and S were on average 6 to 7% larger than all-electron PySCF's, by up to 0.6 eV, and some metals' were off by as large a share or more. A small shift whose initial- and final-state parts nearly cancel can be off by a larger one. A member with unlike atoms of an element gives the sort that its note names. Unless the quantity names an element, that atom can be of another element from one member to the next, as the one that binds comes first. Outside metals each face has its own zero, its vacuum level, so a change of binding energy between faces includes that of their potentials, and spectra wouldn't show it as it stands. Members can differ in their site and coverage, and their own records have the known errors."], "members": [{"member": "TiN(111), with a full layer of NH in the places of the next N", "note": "1s of O in O3, bonded to O, and to Ti of the surface; counted from free O3's O bonded to O; its sort is unchecked against measurements", "r²SCAN": -8.07, "RPBE": -8.08, "PBEsol": -7.98}, {"member": "TiN(111), with a full layer of O in the places of the next N, and H on one O in three", "note": "1s of O in O3, bonded to O, and to Ti of the surface; counted from free O3's O bonded to O; its sort is unchecked against measurements", "r²SCAN": -6.91, "RPBE": -7.0, "PBEsol": -6.85}], "agreement": {"margin": 0.1, "all methods": {"on_each_member's_sign": {"agree": 2, "disagree": 0}, "on_each_pair's_order": {"agree": 1, "disagree": 0}}, "RPBE against r²SCAN": {"on_each_member's_sign": {"agree": 2, "disagree": 0}, "on_each_pair's_order": {"agree": 1, "disagree": 0}, "mean_difference": -0.05, "mean_absolute_difference_as_percent_of_the_mean_size": 0.7, "mean_absolute_difference_in_changes_between_members_as_percent_of_their_mean_size": 6.9}, "PBEsol against r²SCAN": {"on_each_member's_sign": {"agree": 2, "disagree": 0}, "on_each_pair's_order": {"agree": 1, "disagree": 0}, "mean_difference": 0.075, "mean_absolute_difference_as_percent_of_the_mean_size": 1.0, "mean_absolute_difference_in_changes_between_members_as_percent_of_their_mean_size": 2.6}}}, {"quantity": "shift from free O3's O bonded to 2 O, in eV", "methods_and_checks": ["Plane-wave PAW DFT in VASP 6.6.1, as the difference of total energies with and without a core hole, corrected on a surface for the hole's periodic images. Each functional takes the same structure, which r²SCAN+rVV10 in our DFT code relaxed, mostly from a learned potential's proposal. Each element's binding energies are tied to one measured line, so the functionals' agreement on their size shows little, and it's their changes between members that test them. The runs have a frozen core, and on our test molecules r²SCAN's 2p shifts of Al, Si, P and S were on average 6 to 7% larger than all-electron PySCF's, by up to 0.6 eV, and some metals' were off by as large a share or more. A small shift whose initial- and final-state parts nearly cancel can be off by a larger one. A member with unlike atoms of an element gives the sort that its note names. Unless the quantity names an element, that atom can be of another element from one member to the next, as the one that binds comes first. Outside metals each face has its own zero, its vacuum level, so a change of binding energy between faces includes that of their potentials, and spectra wouldn't show it as it stands. Members can differ in their site and coverage, and their own records have the known errors."], "members": [{"member": "TiN(111), with a full layer of NH in the places of the next N", "note": "1s of O in O3, bonded to 2 O, and to Ti of the surface; counted from free O3's O bonded to 2 O; its sort is unchecked against measurements", "r²SCAN": -10.8, "RPBE": -10.68, "PBEsol": -10.59}, {"member": "TiN(111), with a full layer of O in the places of the next N, and H on one O in three", "note": "1s of O in O3, bonded to 2 O, and to Ti of the surface; counted from free O3's O bonded to 2 O; its sort is unchecked against measurements", "r²SCAN": -9.75, "RPBE": -9.73, "PBEsol": -9.59}], "agreement": {"margin": 0.1, "all methods": {"on_each_member's_sign": {"agree": 2, "disagree": 0}, "on_each_pair's_order": {"agree": 1, "disagree": 0}}, "RPBE against r²SCAN": {"on_each_member's_sign": {"agree": 2, "disagree": 0}, "on_each_pair's_order": {"agree": 1, "disagree": 0}, "mean_difference": 0.07, "mean_absolute_difference_as_percent_of_the_mean_size": 0.7, "mean_absolute_difference_in_changes_between_members_as_percent_of_their_mean_size": 9.5}, "PBEsol against r²SCAN": {"on_each_member's_sign": {"agree": 2, "disagree": 0}, "on_each_pair's_order": {"agree": 1, "disagree": 0}, "mean_difference": 0.185, "mean_absolute_difference_as_percent_of_the_mean_size": 1.8, "mean_absolute_difference_in_changes_between_members_as_percent_of_their_mean_size": 4.8}}}, {"quantity": "shift from the substrate's own line, of a surface atom that the species has changed, in eV", "methods_and_checks": ["Plane-wave PAW DFT in VASP 6.6.1, as the difference of total energies with and without a core hole, corrected on a surface for the hole's periodic images. Each functional takes the same structure, which r²SCAN+rVV10 in our DFT code relaxed, mostly from a learned potential's proposal. Each element's binding energies are tied to one measured line, so the functionals' agreement on their size shows little, and it's their changes between members that test them. The runs have a frozen core, and on our test molecules r²SCAN's 2p shifts of Al, Si, P and S were on average 6 to 7% larger than all-electron PySCF's, by up to 0.6 eV, and some metals' were off by as large a share or more. A small shift whose initial- and final-state parts nearly cancel can be off by a larger one. A member with unlike atoms of an element gives the sort that its note names. Unless the quantity names an element, that atom can be of another element from one member to the next, as the one that binds comes first. Outside metals each face has its own zero, its vacuum level, so a change of binding energy between faces includes that of their potentials, and spectra wouldn't show it as it stands. Members can differ in their site and coverage, and their own records have the known errors."], "members": [{"member": "TiN(111), with a full layer of NH in the places of the next N", "note": "2p3/2 of surface Ti bonded to 3 N, and to 3 O of the species; its sort is unchecked against measurements", "r²SCAN": 1.11, "RPBE": 0.92, "PBEsol": 0.85}, {"member": "TiN(111), with a full layer of O in the places of the next N, and H on one O in three", "note": "2p3/2 of surface Ti bonded to 3 O, and to 3 O of the species; its sort is unchecked against measurements", "r²SCAN": 1.46, "RPBE": 1.29, "PBEsol": 1.24}], "agreement": {"margin": 0.1, "all methods": {"on_each_member's_sign": {"agree": 2, "disagree": 0}, "on_each_pair's_order": {"agree": 1, "disagree": 0}}, "RPBE against r²SCAN": {"on_each_member's_sign": {"agree": 2, "disagree": 0}, "on_each_pair's_order": {"agree": 1, "disagree": 0}, "mean_difference": -0.18, "mean_absolute_difference_as_percent_of_the_mean_size": 14.0, "mean_absolute_difference_in_changes_between_members_as_percent_of_their_mean_size": 5.7}, "PBEsol against r²SCAN": {"on_each_member's_sign": {"agree": 2, "disagree": 0}, "on_each_pair's_order": {"agree": 1, "disagree": 0}, "mean_difference": -0.24, "mean_absolute_difference_as_percent_of_the_mean_size": 18.7, "mean_absolute_difference_in_changes_between_members_as_percent_of_their_mean_size": 11.4}}}]}